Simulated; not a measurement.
{"formula": "Ca2Au4GaAl3", "space_group": "P-4m2", "property": "relaxed structure and formation energy", "method": {"name": "r²SCAN", "program": "our DFT code", "known_error": "On alloys and other crystals with few anions or none in our tests, it missed measured formation enthalpies by 0.05 eV per atom and volumes by 1.5% on average. Its competing phases and elements may have used any of our builds. Put on one zero, their energies agreed within 0.13 meV per atom in nine of ten, but about one magnetic run in fifty ended in another state."}, "notes": ["A learned potential took the relaxation's first steps, and DFT finished it. No distortion of lower symmetry was looked for, except any that an order of spins or orbitals brings, so the crystal may be unstable against one.", "The values with spin–orbit coupling rest on a further run, with no atom moved. All the others leave it out. In our tests on six compounds, our DFT code and VASP differed by 0.01 eV per atom on average in the coupling's effect on the formation energy.", "The hull is built from a list of measured and predicted phases of these elements, in the same method. Most of those were relaxed by a learned potential and then loosely by DFT, which in a few left the potential's cell as it was.", "In our tests the cohesive energies of 22 transition metals missed by 0.4 eV per atom on average, and a compound carries its elements' errors in proportion.", "The states at the Fermi level are averaged over about 0.1 eV.", "A label such as Au1 counts that element's sites, in the structure's order.", "The formation energy is relative to fcc Ca, fcc Au, α-Ga and fcc Al.", "Our list of phases has no other structure of this formula, so none was compared."], "structure": {"cell": {"a": 4.376, "c": 10.523}, "sites": [["Ca", "2g", 0, 0.5, 0.2515], ["Au", "1a", 0, 0, 0], ["Au", "1b", 0.5, 0.5, 0], ["Au", "2g", 0, 0.5, 0.6352], ["Ga", "1c", 0.5, 0.5, 0.5], ["Al", "1d", 0, 0, 0.5], ["Al", "2g", 0, 0.5, 0.8724]], "relaxed_in": "r²SCAN", "before_relaxation": {"source": "a calculated one from the Alexandria database", "space_group": "P-4m2", "cell": {"a": 4.388, "c": 10.743}, "sites": [["Ca", "2g", 0, 0.5, 0.2519], ["Au", "1a", 0, 0, 0], ["Au", "1b", 0.5, 0.5, 0], ["Au", "2g", 0, 0.5, 0.6378], ["Ga", "1c", 0.5, 0.5, 0.5], ["Al", "1d", 0, 0, 0.5], ["Al", "2g", 0, 0.5, 0.872]]}}, "values": {"formation_energy_eV_per_atom": -0.664, "energy_above_hull_meV_per_atom": 13, "cohesive_energy_eV_per_atom": 3.81, "band_gap_eV": 0.0, "states_at_fermi_level_per_eV_per_atom": 0.38, "unenhanced_sommerfeld_coefficient_mJ_per_K2_per_mol_of_atoms": 0.9, "density_g_per_cm3": 8.4, "volume_Å3_per_atom": 20.15, "magnetic_order": "none", "formation_energy_with_spin_orbit_eV_per_atom": -0.691, "band_gap_with_spin_orbit_eV": 0.0, "states_at_fermi_level_with_spin_orbit_per_eV_per_atom": 0.39, "dimensions_of_bonding": 3, "is_polar": false, "nearest_neighbours_Å": {"Au–Al": 2.5, "Au–Ga": 2.61, "Ca–Au": 3.32}, "neighbours": {"Ca": "8 Au (4 at 3.32 and 4 at 3.43 Å), 6 Al (4 at 3.36 and 2 at 3.41 Å) and 2 Ga at 3.41 Å", "Au1 and Au2": "4 Al at 2.57 Å, 4 Au at 3.09 Å and 4 Ca at 3.43 Å [distorted cuboctahedron]", "Au3": "3 Al (1 at 2.50 and 2 at 2.61 Å), 2 Ga at 2.61 Å and 4 Ca at 3.32 Å", "Ga": "4 Au at 2.61 Å, 4 Al at 3.09 Å and 4 Ca at 3.41 Å [distorted cuboctahedron]", "Al1": "4 Au at 2.61 Å, 4 Ga at 3.09 Å and 4 Ca at 3.41 Å [distorted cuboctahedron]", "Al2": "5 Au (1 at 2.50 and 4 at 2.57 Å) and 4 Ca at 3.36 Å"}, "lowest_mixture_of_other_formulas": [{"formula": "Ca4Au9Al13", "space_group": "P-6m2", "share_of_atoms": 0.3, "formation_energy_eV_per_atom": -0.639, "structure_is_by_analogy": true}, {"formula": "CaAuGa", "space_group": "Imm2", "share_of_atoms": 0.3, "formation_energy_eV_per_atom": -0.776, "structure_is_by_analogy": true}, {"formula": "Ca2Au6Al3", "space_group": "R-3c", "share_of_atoms": 0.296, "formation_energy_eV_per_atom": -0.683, "structure_is_from": "OQMD"}, {"formula": "AuAl2", "space_group": "Fm-3m", "share_of_atoms": 0.104, "formation_energy_eV_per_atom": -0.483, "structure_is_from": "the Materials Project"}], "energy_above_that_mixture_meV_per_atom": 13}, "notes_on_the_results": {"notes": ["The CaAuGa in the mixture lies 7 meV per atom below a measured form, which is in space group Pnma (COD 1510615).", "No lower state came from starting with parallel spins."]}, "run_times": {"relaxation_and_ground_state": ["The learned potential PET-MAD, first guess at the structure, which DFT may not use (10 atoms): 15 s on 4 vCPUs (Intel Xeon).", "Our DFT code, r²SCAN single point, 5 runs (10 atoms): from 13 s (192 k-points, light settings) to 27 s (192 k-points, spin-polarised, light settings) on 4 vCPUs (AMD EPYC), summing to 1.8 min.", "Our DFT code, r²SCAN relaxation, 2 runs (10 atoms): 12 s (432 k-points, 5 steps) and 14 s (196 k-points, 7 steps) on 16 vCPUs (AMD EPYC).", "Our DFT code, r²SCAN single point with band energies (10 atoms, 256 k-points, bands at 115 k-points): 14 s on 16 vCPUs (AMD EPYC).", "Our DFT code, r²SCAN single point with density of states (10 atoms, 147 k-points, 1,176-point k-mesh for the density of states): 10 s on 16 vCPUs (AMD EPYC).", "Our DFT code, r²SCAN+SOC single point with density of states (10 atoms, 147 k-points, 1,176-point k-mesh for the density of states): 41 s on 16 vCPUs (AMD EPYC).", "Together these used 32 vCPU-minutes."]}}